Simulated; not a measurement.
{"formula": "GdAlO3", "space_group": "R-3c", "property": "relaxed structure and formation energy", "method": {"name": "r²SCAN", "program": "dft", "known_error": "On oxides and halides in our tests, it missed measured formation enthalpies by 0.07 eV per atom and volumes by 1% on average. Its competing phases and elements may have used any of our builds. Put on one zero, their energies agreed within 0.13 meV per atom in nine of ten, but about one magnetic run in fifty ended in another state."}, "notes": ["A learned potential took the relaxation's first steps, and DFT finished it. No distortion of lower symmetry was looked for, except any that an order of spins or orbitals brings, so the crystal may be unstable against one.", "The hull is built from a list of measured and predicted phases of these elements, in the same method. Most of those were relaxed by a learned potential and then loosely by DFT, which in a few left the potential's cell as it was.", "The formation energy is relative to ferromagnetic hcp Gd, fcc Al and O₂ molecules.", "The gap in r²SCAN is typically 20 to 30% too narrow, by our tests.", "r²SCAN can choose the wrong magnetic order, or give one to a crystal that really has none."], "structure": {"cell": {"a": 5.29, "c": 12.74}, "sites": [["Gd", "6a", 0, 0, 0.25], ["Al", "6b", 0, 0, 0], ["O", "18e", 0.4347, 0, 0.25]], "relaxed_in": "r²SCAN", "before_relaxation": {"source": "a calculated one from the Open Quantum Materials Database", "space_group": "R-3c", "cell": {"a": 5.285, "c": 12.704}, "sites": [["Gd", "6a", 0, 0, 0.25], ["Al", "6b", 0, 0, 0], ["O", "18e", 0.4319, 0, 0.25]]}}, "values": {"formation_energy_eV_per_atom": -3.569, "energy_above_hull_meV_per_atom": 10, "cohesive_energy_eV_per_atom": 6.8, "band_gap_eV": 4.53, "gap_is_direct": false, "least_direct_gap_eV": 4.59, "density_g_per_cm3": 7.49, "volume_Å3_per_atom": 10.29, "magnetic_order": "antiferromagnetic", "kind_of_order_is_decided_in_this_method": true, "net_moment_μB_per_formula_unit": 0.0, "dimensions_of_bonding": 3, "is_polar": false, "nearest_neighbours_Å": {"Al–O": 1.89, "Gd–O": 2.3}, "neighbours": {"Gd": "9 O (3 at 2.30 and 6 at 2.64 Å) [3 more O at 2.99 Å]", "Al": "6 O at 1.89 Å [AlO₆ octahedron]", "O": "2 Al at 1.89 Å (159° apart) and 3 Gd (1 at 2.30 and 2 at 2.64 Å)"}, "shortest_distances_of_other_pairs_Å": {"Gd–Al": 3.18, "Gd–Gd": 3.72, "Al–Al": 3.72}, "lowest_mixture_of_other_formulas": [{"formula": "Gd3Al5O12", "space_group": "Ia-3d", "share_of_atoms": 0.8, "formation_energy_eV_per_atom": -3.519, "structure_is_from": "the Materials Project"}, {"formula": "Gd2O3", "space_group": "Ia-3", "share_of_atoms": 0.2, "formation_energy_eV_per_atom": -3.722, "structure_is_from": "the Materials Project"}], "energy_above_that_mixture_meV_per_atom": -10}, "measured": ["Measured on GdAlO3 (perovskite, Pnma): density 7.44 g/cm³ (from unit-cell volume).", "Measured on GdAlO3 (perovskite, Pnma): density 7.44 g/cm³.", "Measured on GdAlO3 (perovskite, Pnma): formation enthalpy -1785 kJ/mol (298 K).", "Measured on GdAlO3 (perovskite, Pnma): formation enthalpy -1785 kJ/mol, or -3.7001 eV/atom (298 K).", "Measured on GdAlO3 (perovskite, Pnma): formation enthalpy -3.7001 eV/atom (298 K).", "Measured on GdAlO3 (Pnma): optical gap 7.08 eV (host exciton energy).", "Measured on GdAlO3 (Pnma): volume 10.38 Å³/atom (295 K, diffraction)."], "notes_on_the_results": {"notes": ["Through its 9 O, Gd shares faces with 2 Al, edges with 6 Gd and 6 Al, and corners with 6 Gd. Through its 6 O, Al shares faces with 2 Gd, edges with 6 Gd, and corners with 6 Al (Al–O–Al 159°).", "The crystal lies 10 meV per atom above another structure of this formula, a measured one (COD 2014561) in space group Pnma. That structure has a formation energy of −3.579 eV per atom and 10.4 Å³ per atom, and is listed with 20 atoms in its primitive cell. On its own mesh of k-points, that structure's gap is 4.8 eV in r²SCAN (a full calculation may find another magnetic order, and a gap that differs by about 1 eV).", "The relaxed crystal is itself among the listed phases, one built by analogy.", "The band gap is indirect, from Γ to a point near k = (0.35, 0, 0.85). The least direct gap lies at the zone-boundary point k = (0, 0.5, 1). Here k is in the reciprocal axes of the conventional cell."]}, "run_times": {"relaxation_and_ground_state": ["The learned potential PET-OMat, first guess at the structure, which DFT may not use (10 atoms): 8 s on 4 vCPUs (Intel Xeon).", "r²SCAN single point, 10 runs (spin-polarised): from 6 s (10 atoms, 108 k-points, light settings) to 17 s (10 atoms, 7×7×7 k-mesh) on 4 vCPUs (AMD EPYC), summing to 97 s.", "r²SCAN single point (20 atoms, 64 k-points, spin-polarised, light settings): 10 s on 16 vCPUs (AMD EPYC).", "r²SCAN relaxation (10 atoms, 108 k-points, spin-polarised, 6 steps): 10 s on 4 vCPUs (AMD EPYC).", "r²SCAN single point with band energies (10 atoms, 7×7×7 k-mesh, bands at 66 k-points, spin-polarised): 11 s on 16 vCPUs (AMD EPYC).", "r²SCAN single point with band energies (10 atoms, 7×7×7 k-mesh, bands at 27 k-points, spin-polarised): 25 s on 4 vCPUs (AMD EPYC).", "Together these used 15 vCPU-minutes."]}}